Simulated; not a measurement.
{"formula": "HfCoNiCu", "space_group": "Pmmm", "property": "plasma frequency and Fermi velocity", "method": {"name": "r²SCAN", "program": "The DFT code and BoltzTraP2 26.3.1", "known_error": "In our tests on 28 metals, its plasma frequencies missed the measured ones by 13% in the median and were mostly too high, most of all in the magnets Fe and FeSn, at 1.7 and 2.6 times the measured."}, "notes": ["BoltzTraP2 interpolated the bands from 630 irreducible k-points. The sums over the Fermi surface are at 300 K, without spin–orbit coupling. The plasma frequency is Drude's, unscreened. All electrons are taken to have one mean free path λ, which isn't calculated. Correlations that make electrons heavier are left out.", "The remaining notes are on the crystal's structure and ground state.", "r²SCAN puts the magnetic metals Cr, Fe and Co too low in energy beside many of their compounds, so one that has been made can seem unstable, most of all where that element is among its competing phases."], "structure": {"cell": {"a": 3.475, "b": 3.752, "c": 3.93}, "sites": [["Hf", "1a", 0, 0, 0], ["Co", "1f", 0.5, 0.5, 0], ["Ni", "1d", 0.5, 0, 0.5], ["Cu", "1g", 0, 0.5, 0.5]], "relaxed_in": "r²SCAN", "starting_structure": "a calculated one from the Alexandria database"}, "values": {"plasma_frequency_eV": 2.52, "rms_fermi_velocity_1e5_m_per_s": 4.69, "resistivity_times_mean_free_path_1e-16_ohm_m2": 43.9, "lowest_plasma_frequency_eV": 2.19, "highest_plasma_frequency_eV": 2.69, "resistivity_times_mean_free_path_along_best_axis_1e-16_ohm_m2": 39.7, "resistivity_times_mean_free_path_along_worst_axis_1e-16_ohm_m2": 52.4}, "ground_state": {"method": "r²SCAN", "program": "dft", "energy_above_hull_meV_per_atom": 117, "magnetic_order": "none"}, "notes_on_the_results": {"notes": ["The plasma frequency is 2.69 eV along b, 2.65 along c and 2.19 along a, with a root mean square of 2.52. On their own k-mesh, these sums have 0.14 states per eV and atom at the Fermi level.", "The resistivity times λ is 39.7 × 10⁻¹⁶ Ω m² along b, 41.6 along c and 52.4 along a, with a harmonic mean of 43.9.", "The remaining notes are on the crystal's structure and ground state.", "Spin–orbit coupling takes the ground state's density of states at the Fermi level from 0.15 to 0.20 per eV per atom."]}, "run_times": {"this_property": ["r²SCAN single point with band energies, 3 runs (4 atoms, 784 k-points): from 12 s (bands at 245 k-points) to 14 s (bands at 320 k-points) on 4 vCPUs (AMD EPYC), summing to 40 s.", "BoltzTraP2, band interpolation and Boltzmann transport, 2 runs (4 atoms, 5 bands): 12 s (630 irreducible k-points) and 13 s (245 irreducible k-points) on 4 vCPUs (Intel Xeon).", "Together these used 4.3 vCPU-minutes."]}}